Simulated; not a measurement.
{"formula": "Fe3PdP8", "space_group": "P2/m", "property": "magnetic ground state among collinear orders", "method": {"name": "r²SCAN", "program": "dft", "known_error": "On metals of V to Ni other than oxides and halides in our tests, it told rightly whether a magnet has a net moment or is an antiferromagnet in 82 of 96, made strong magnets' net moments 14% too large on average, and gave moments to 13 of 22 that have no magnetic order. Its competing phases and elements may have used any of our builds. Put on one zero, their energies agreed within 0.13 meV per atom in nine of ten, but about one magnetic run in fifty ended in another state."}, "notes": ["The moments are spins alone, and a site's is that within a sphere whose radius is about 0.4 of its atom's shortest bond.", "A label such as Fe1 counts that element's sites, in the structure's order.", "The polarisation is averaged over about 0.1 eV.", "Moments that are too large can reverse the polarisation's sign, as they do in iron.", "r²SCAN puts the magnetic metals Cr, Fe and Co too low in energy beside many of their compounds, so one that has been made can seem unstable, most of all where that element is among its competing phases.", "In our tests r²SCAN made most magnetic metals' net moments too large, a few by over half. A weak moment can be several times too large, and even a large one may not be real."], "caution": "Some of these results are doubtful; see the notes after them.", "values": {"magnetic_order": "ferromagnetic", "kind_of_order_is_decided_in_this_method": false, "net_moment_μB_per_formula_unit": 0.99, "magnetisation_T": 0.072, "site_moments_μB": {"Fe1": -0.04, "Fe2": 0.65}, "spin_polarisation_at_fermi_level_percent": 50, "list_of_orders": [{"order": "spins opposed in none of the Fe2–Fe2 pairs at 4.96 Å, none at 5.63 Å and all at 5.77 Å", "energy_meV_per_magnetic_atom": -2.1}, {"order": "spins opposed in none of the Fe2–Fe2 pairs at 4.96 Å, all at 5.63 Å and all at 5.77 Å", "energy_meV_per_magnetic_atom": -1.5}, {"order": "parallel spins", "energy_meV_per_magnetic_atom": 0}, {"order": "spins opposed in all of the Fe1–Fe1 pairs at 2.85 Å, none of the Fe2–Fe2 pairs at 4.96 Å, all at 5.63 Å and none at 5.77 Å (0.6 μB on Fe)", "energy_meV_per_magnetic_atom": 84}]}, "structure": {"cell": {"a": 4.957, "b": 2.85, "c": 11.401, "beta": 90.21}, "sites": [["Fe", "1a", 0, 0, 0], ["Fe", "2n", 0.4946, 0.5, 0.7533], ["Pd", "1c", 0, 0, 0.5], ["P", "2m", 0.1733, 0, 0.6981], ["P", "2m", 0.1808, 0, 0.1814], ["P", "2n", 0.3254, 0.5, 0.9363], ["P", "2n", 0.3519, 0.5, 0.4279]], "relaxed_in": "r²SCAN", "starting_structure": "a guess, made by putting other elements into a structure that a learned potential had relaxed, and scaling its cell"}, "ground_state": {"method": "r²SCAN", "program": "dft", "energy_above_hull_meV_per_atom": 60}, "notes_on_the_results": {"notes": ["By their coarse meshes of k-points, the list's energies can be several meV off.", "The magnetic order is undecided, since the lowest states are too close to rank with confidence. One of them has opposed spins and no net moment, and the values are for another.", "No state is clearly lower than this one, of those found from 23 collinear starts. The list's distances and energies, per magnetic atom, are from rougher runs with fewer k-points, on the structure relaxed from parallel spins. With the full k-points, and relaxed only where that promised a gain, the best other state lies 0.2 meV per magnetic atom lower. That is so slight that parallel spins are shown by convention. The list leaves out further states, from +3.8 up. The atoms that count as magnetic here are 2/3 of the Fe."]}}